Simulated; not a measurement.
{"fragment": "AlH2(CH3)", "formula": "AlCH5", "face": "RuAl(110)", "about": "Part of a network of reactions for the thermal atomic layer deposition of RuAl on itself. The slab was cut from the crystal at rev-vdW-DF2's lattice (a = 2.993 Å), and is 6.3 Å thick, with its lowest 50% of atoms held and Al and Ru outermost. In rev-vdW-DF2 its surface energy is 42% above that of the lowest face that was tried, (100), at chemical potentials midway between those of the film's equilibria with its two neighbouring solids. In rev-vdW-DF2's tests of this slab with Cl, CO and an adatom, a finer k-mesh than the energies' moved an energy of adsorption by up to 0.007 eV (0.4%), a wider cell (where the site was the same) by 0.01 eV (0.6%), and more held layers by 0.05 eV (2.7%), where the percentages are of those energies' mean size. The clean slab has no moment in rev-vdW-DF2, but r²SCAN+rVV10 has a magnetic state that is 1 meV an atom lower, which isn't used.", "method": "Plane-wave PAW DFT. rev-vdW-DF2 made the structures and vibrations, from starts that learned potentials proposed, and r²SCAN+rVV10, optB88-vdW and RPBE are single points on those structures. optB88-vdW is close kin to rev-vdW-DF2, so their agreement shows little, and RPBE has no dispersion, so it binds large fragments too weakly. A star marks what is adsorbed. Each fragment is alone in its cell on a clean face, where a film that grows is crowded and rough. Energies are electronic, with no zero-point energy unless they say so. The slab is Al32Ru32, with its lowest 32 atoms held, in a cell of 1.01 nm² by 25 Å, with a dipole correction. Its k-mesh is 2×2 shifted for structures and 3×3 for energies, which are extrapolated from a Gaussian smearing of 0.2 eV. Each energy had a search for lower electronic states. rev-vdW-DF2's also tested for a magnet, and the other methods have spin only where it found one. Free molecules and solids were relaxed in rev-vdW-DF2 too, in cells and meshes of their own, and each method has one cutoff for them and the slab. Atoms count as bonded within 1.22 times the sum of their covalent radii plus 0.1 Å, and hollows of different stacking aren't told apart. Wavenumbers are with the slab held still, so by the reduced mass the stretch of a bond to one of its atoms is too low, by up to about half where that atom is much the lighter.", "search": "The learned potential PET-MAD relaxed 40 starts, which were made by docking it at random sites. It then tried 16 changes to the lowest. Another learned potential relaxed 96 more starts. DFT relaxed 2 of the proposed structures.", "known_errors": ["Against 9 binding energies of H, O and small molecules on Ru, Rh and Ir, derived from measurements, the mean absolute error was 0.33 eV (29% of the mean size) in rev-vdW-DF2, 0.49 (43%) in r²SCAN+rVV10, 0.33 (29%) in optB88-vdW and 0.29 (25%) in RPBE. In rev-vdW-DF2, all of them were too strong. RPBE's error is mostly that of NH₃ and two alkanes, which it binds too weakly or not at all. In rev-vdW-DF2, 7 differences between them of over 0.2 eV (0.61 on average) were 25% off, and 100% had the right sign. So rev-vdW-DF2 missed our pass mark (0.2 eV and 25%, with differences under 50% off and 85% right in sign). Trends between faces are barely tested. No measured case had a halogen, a precursor or a large ligand, or was on Mo or a compound.", "In all 26 whole reactions that were checked against tabulated enthalpies (of metal halides, carbonyls and RuO₄), all four methods put the way from the gaseous precursor to the film too far uphill, by a mean 1.6 to 1.9 eV a molecule (47% to 57% of the mean size). Their spread doesn't show this error, and how it's shared among the steps is unknown.", "A random 75 early fragments were searched again, about three times as hard and from another seed. In rev-vdW-DF2 that found a state over 0.1 eV lower (3% of a mean formation energy) in 6 of them, by at most 0.8 eV. The larger ones among them had had about 50 to 65 starts on PET-MAD, where later ones have 112."], "first_starts_that_became_something_else_on_PET-MAD": {"AlH(CH3)* + H*": 4, "AlH2* + CH3*": 2}, "adsorption_energy_eV": {"reaction": "AlH2(CH3)(g) → AlH2(CH3)*", "rev-vdW-DF2": -3.94, "r²SCAN+rVV10": -4.42, "optB88-vdW": -3.76, "RPBE": -3.37, "range": "1.05 eV, 27% of their mean size (0.66 eV without RPBE)", "signs": "agree"}, "formation_energy_eV": {"reaction": "Al(solid) + CH4(g) + 0.5 H2(g) → AlH2(CH3)*", "rev-vdW-DF2": -2.36, "r²SCAN+rVV10": -2.67, "optB88-vdW": -2.35, "RPBE": -1.82, "range": "0.85 eV, 37% of their mean size (0.32 eV without RPBE)", "signs": "agree"}, "desorption": {"about": "Whole, by detailed balance with an ideal gas, assuming that every collision sticks with no barrier, on 15 sites a nm². It may react sooner. The adsorbate's atoms vibrate harmonically on a rigid slab, with imaginary modes and those under 50 cm⁻¹ raised to that, which understates the entropy of what is loosely bound.", "°C": [200, 300, 400], "rev-vdW-DF2_zero_point_change_on_adsorbing_eV": 0.03, "free_energy_of_adsorption_at_10_Pa_eV": {"rev-vdW-DF2": [-2.72, -2.48, -2.24], "r²SCAN+rVV10": [-3.21, -2.96, -2.73], "optB88-vdW": [-2.54, -2.3, -2.06], "RPBE": [-2.15, -1.91, -1.67]}, "log10_rate_constant_per_s": {"rev-vdW-DF2": [-24.9, -17.8, -12.8], "r²SCAN+rVV10": [-30.1, -22.0, -16.4], "optB88-vdW": [-23.0, -16.2, -11.5], "RPBE": [-18.8, -12.7, -8.5], "range": [11.3, 9.3, 7.9], "range_without_RPBE": [7.1, 5.8, 4.9]}}, "in_rev-vdW-DF2": {"bonded": "Al to 2 Al and 2 Ru; H to 1 Ru (×2)", "bonds_to_the_slab_Å": {"Al1–Ru(s)": [2.47, 2.47], "Al1–Al(s)": [2.92, 2.92], "H6–Ru(s)": [1.66], "H7–Ru(s)": [1.66]}, "own_bonds_Å": {"Al1–C2": 1.95, "C2–H3": 1.1, "C2–H4": 1.1, "C2–H5": 1.1, "Al1–H6": 2.02}, "bader_charge_e": 0.61, "bader_charges_e": {"Al1": 1.96, "C2": -0.73, "H3": 0.01, "H4": 0.01, "H5": 0.01, "H6": -0.32, "H7": -0.32}, "work_function_eV": {"clean": 4.91, "with_it": 4.75}, "d_band_centre_of_the_bonded_atoms_when_clean_eV": -0.83, "largest_move_of_a_slab_atom_Å": 0.14, "wavenumbers_cm-1": "30 53 93 165 210 226 237 249 551 574 624 653 663 1179 1397 1398 1782 1792 2934 3002 3021", "poses_and_their_eV_above_it_on_the_structures_mesh": [["Al to 2 Al and 2 Ru; H to 1 Ru (×2)", 0.0], ["Al to 2 Al and 2 Ru; H to 1 Ru (×2)", 0.79]], "structure_Å": "Al1 0.00 0.00 2.00; C2 -0.01 -0.03 3.95; H3 -1.04 0.04 4.34; H4 0.58 0.79 4.39; H5 0.41 -0.98 4.32; H6 -1.15 -1.63 1.69; H7 1.16 1.64 1.69; Al(s) -1.72 1.21 -0.03; Al(s) 1.71 -1.21 -0.03; Ru(s) 0.90 1.28 0.09; Ru(s) -0.91 -1.28 0.09"}, "run_times": ["a search for a fragment's poses with the learned potential PET-MAD (71 atoms): 119 s on 16 vCPUs (Intel Xeon).", "relaxations with a learned potential, and not DFT (71 atoms): 13 s on one shared H100.", "rev-vdW-DF2 relaxation of a slab, 3 runs (64 to 71 atoms): 22 to 163 s each on 16 vCPUs (AMD EPYC, Intel Xeon).", "rev-vdW-DF2 single point on a slab, with a search for lower electronic states, 3 runs (64 to 71 atoms): 15 to 615 s each on 16 vCPUs (AMD EPYC, Intel Xeon).", "r²SCAN+rVV10 single point on a slab, with a search for lower electronic states, 2 runs (64 to 71 atoms): 142 to 202 s each on 16 vCPUs (Intel Xeon).", "optB88-vdW single point on a slab, with a search for lower electronic states, 2 runs (64 to 71 atoms): 29 to 30 s each on 16 vCPUs (AMD EPYC).", "RPBE single point on a slab, with a search for lower electronic states, 2 runs (64 to 71 atoms): 24 to 45 s each on 16 vCPUs (AMD EPYC, Intel Xeon).", "rev-vdW-DF2 force constants of an adsorbate by finite differences in the DFT code, 2 runs (71 atoms): 200 to 516 s each on 16 vCPUs (AMD EPYC, Intel Xeon)."]}